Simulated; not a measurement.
{"formula": "CsCu2I3", "space_group": "Cmcm", "property": "relaxed structure and ground state", "method": {"name": "r²SCAN+D3", "program": "dft", "in_general": "The crystal is relaxed with density functional theory in a plane-wave PAW code, using r²SCAN+D3, with spin. That is r²SCAN, a meta-GGA functional, with the D3(BJ) correction for dispersion forces. DFT starts from a learned potential's guess (PET-MAD or PET-OMat) where that lies near the starting structure, and from the starting structure too where the guess goes far. A few collinear magnetic orders are tried wherever a moment survives, and the relaxation keeps the starting symmetry unless such an order lowers it. All this is at 0 K, for perfectly ordered crystals, without zero-point energy, spin–orbit coupling or a Hubbard U. D3 adds an attraction between pairs of atoms, whose strength goes by their elements and their numbers of neighbours. It is used with Becke–Johnson damping and without its three-body term. D4 has one, but its pair terms differ too, since they depend on charges and have other fitted numbers. In the binding between layers, chains or molecules, that difference outweighed the triples in about half of 38 crystals that we compared. For some elements the pairs' strength can change abruptly with the number of neighbours, which put steps of up to 75 meV per atom in the energies of their measured crystals as we scaled the cells. Such steps turned up with Cr, Mn, Fe, Co, Ni, Ge, Mo, Tc, Ru, Pd, In, Sn, W, Re, Tl and Pb, though seldom with some of them.", "caveats": ["r²SCAN binds monovalent Cu in halides too weakly against divalent Cu and the metal, by 0.3 to 0.5 eV for each Cu atom in our tests against measurement. So it makes the real CuCl, CuBr and CuI unstable, and halides with less Cu too stable.", "Spin–orbit coupling, which is left out, may narrow this gap. In our tests on 207 iodides, pooled over methods from PBE and r²SCAN to hybrids and G₀W₀, it took 0.2 eV off the gap in the median, and up to 0.5."]}, "notes": ["r²SCAN binds monovalent Cu in halides too weakly against divalent Cu and the metal, by 0.3 to 0.5 eV for each Cu atom in our tests against measurement. So it makes the real CuCl, CuBr and CuI unstable, and halides with less Cu too stable."], "values": {"volume_Å3_per_atom": 34.2, "density_g_per_cm3": 5.19, "formation_energy_eV_per_atom": -0.705, "band_gap_eV": 2.4, "least_direct_gap_eV": 2.4, "magnetic_order": "none"}, "structure": {"cell": {"a": 10.108, "b": 13.123, "c": 6.187}, "sites": [["Cs", "4c", 0, 0.1626, 0.25], ["Cu", "8e", 0.3709, 0, 0], ["I", "4c", 0, 0.6293, 0.25], ["I", "8g", 0.2224, 0.885, 0.25]], "relaxed_in": "r²SCAN+D3", "starting_structure": "a measured one from the Crystallography Open Database", "before_relaxation": {"space_group": "Cmcm", "cell": {"a": 10.548, "b": 13.172, "c": 6.097}, "sites": [["Cs", "4c", 0, 0.1722, 0.25], ["Cu", "8e", 0.351, 0, 0], ["I", "4c", 0, 0.6204, 0.25], ["I", "8g", 0.217, 0.881, 0.25]]}}, "measured": ["Measured at an unlisted temperature: a = 10.548 Å, b = 13.172 Å and c = 6.097 Å (Jiang et al., RSC Advances, 2023; COD 7246302). The relaxed volume is 3.1% smaller. In the measured cell, the relaxed fractional coordinates put every atom within 0.21 Å of its measured place. One Cu atom's 3 nearest Cu in the measured crystal lie at a mean of 3.08 Å, and in the relaxed one the same atoms lie at a mean of 2.93 Å. Either the calculation or the measurement may be at fault, since published coordinates are often much less sure than the cell."], "notes_on_the_results": {"notes": ["Relaxed CsCu₂I₃: space group Cmcm, 12 atoms in the primitive cell, 34.20 Å³ per atom, 5.19 g/cm³", "Neighbours: Cs has 10 I at 3.87 to 4.28 Å [2 more I at 5.07 Å]. Cu has 3 Cu (1 at 2.61 and 2 at 3.09 Å) and 4 I (2 at 2.63 and 2 at 2.64 Å) [CuI₄ tetrahedron, angles 105 to 121°]. I1 has 4 Cu at 2.64 Å and 2 Cs at 4.13 Å. I2 has 2 Cu at 2.63 Å (72° apart) and 4 Cs (2 at 3.87, 1 at 4.05 and 1 at 4.28 Å).", "DFT ends in this structure both from the starting structure and from a learned potential's guess.", "Formation energy: −0.705 eV per atom, from bcc Cs (space group Im-3m), fcc Cu (space group Fm-3m) and solid I₂ (space group Cmce).", "Magnetism: no moments survive from a start with parallel spins.", "Band gap (r²SCAN+D3): 2.40 eV, direct, at Γ. Spin–orbit coupling, which is left out, may narrow this gap. In our tests on 207 iodides, pooled over methods from PBE and r²SCAN to hybrids and G₀W₀, it took 0.2 eV off the gap in the median, and up to 0.5."]}, "run_times": {"this_calculation": ["r²SCAN+D3 single point, 3 runs (12 atoms): from 12 s (24 k-points, spin-polarised) to 13 s (90 k-points) on 4 vCPUs (AMD EPYC), summing to 37 s.", "r²SCAN+D3 relaxation, 2 runs (12 atoms): 18 s (24 k-points, 7 steps) and 21 s (16 k-points, 8 steps) on 4 vCPUs (AMD EPYC).", "r²SCAN+D3 single point with band energies (12 atoms, 24 k-points, bands at 48 k-points): 12 s on 16 vCPUs (Intel Xeon).", "r²SCAN+D3 single point with band energies (12 atoms, 24 k-points, bands at 4 k-points): 7 s on 4 vCPUs (AMD EPYC).", "s-dftd3, D3 dispersion energies at several volumes (12 atoms): 2 s on 4 vCPUs (AMD EPYC).", "Together these used 8.9 vCPU-minutes."]}}